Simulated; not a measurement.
{"formula": "K3Ce3GeS8", "space_group": "R-3m", "property": "orbital make-up of the electronic states", "method": {"name": "r²SCAN+rVV10, with Löwdin's projections of the states", "program": "our DFT code", "known_error": "In our tests on 61 crystals, our DFT code and VASP agreed within 0.05 eV on a centre and 1 point on a share nine times in ten, but another choice of orbitals often changes a share by 10 to 60% of itself, and typically moves a centre by 0.1 eV, or by 0.3 for an early metal's d and 0.7 for a metal's p."}, "notes": ["Our DFT code projects the states on free atoms' orbitals, made orthogonal by Löwdin's method, and our own script averages over energy, so counts and shares are approximate.", "A shell's centre is the mean energy of the middle 80% of its filled states, over all its element's atoms, and its marks are the means around their 10% and 90% points. Its count includes its share of the bonds, so a formally empty shell has one too.", "Densities of states are of both spins, and are converged to about 5%, except beside narrow peaks and in dips. Those at the Fermi level are averaged over about 0.1 eV, so beside a steep edge they take in its tail.", "The empty d shell of K isn't projected on, though those of Ca, Sr and Ba are. So the other atoms' figures take in part of that weight, and can read up to about a fifth higher than they would beside one of those three.", "Most metals' empty p shells aren't projected on, so their neighbours' counts and shares take in part of that weight.", "The d shell of Ce is wide enough to take in part of the neighbours' states, so its weight in the filled states and at the Fermi level can be too high.", "These states are calculated without spin–orbit coupling, which would split Ce 4f.", "The remaining notes are on the crystal's structure and ground state.", "r²SCAN leaves the 4f electron of trivalent Ce at the Fermi level, which can make an insulator a metal. A partly filled 4f shell has several states in r²SCAN, and a calculation can end in one that is up to 0.1 eV per atom above the lowest.", "r²SCAN+rVV10 can give a metal moments that are too large, or that the real one lacks, and can choose the wrong order."], "caution": "The crystal's structure or ground state is in some doubt; see the notes after the results.", "values": {"filled_shells": {"K 3p": {"electrons_per_atom": 6.0, "centre_eV": -13.83, "lower_mark_eV": -14.0, "upper_mark_eV": -13.6}, "Ce 5d": {"electrons_per_atom": 2.0, "centre_eV": null, "lower_mark_eV": null, "upper_mark_eV": -1.7}, "Ce 4f": {"electrons_per_atom": 1.0, "centre_eV": -1.17, "lower_mark_eV": -2.5, "upper_mark_eV": 0.0}, "Ge 4s": {"electrons_per_atom": 1.9, "centre_eV": -6.06, "lower_mark_eV": -10.1, "upper_mark_eV": -0.4}, "Ge 4p": {"electrons_per_atom": 1.7, "centre_eV": null, "lower_mark_eV": null, "upper_mark_eV": -2.3}, "S 3p": {"electrons_per_atom": 4.7, "centre_eV": -2.43, "lower_mark_eV": -3.6, "upper_mark_eV": -1.5}}, "states_at_the_fermi_level_per_eV_per_atom": 0.92, "mean_states_per_eV_per_atom_in_ranges_from_the_fermi_level": {"−1.5 to 0 eV": 0.26, "−0.3 to 0 eV": 0.31, "0 to 0.3 eV": 0.47, "0 to 1.5 eV": 1.83}, "shares_at_the_fermi_level_percent": {"Ce 4f": 99}, "states_at_the_fermi_level_per_eV_per_atom_of_its_element": {"Ce 5d": 0.008, "Ce 4f": 4.56, "Ge 4s": 0.007, "Ge 4p": 0.002, "S 3p": 0.006}}, "structure": {"cell": {"a": 8.16, "c": 21.743}, "sites": [["K", "9d", 0.5, 0, 0.5], ["Ce", "9e", 0.5, 0, 0], ["Ge", "3a", 0, 0, 0], ["S", "6c", 0, 0, 0.2634], ["S", "18h", 0.1654, 0.8346, 0.0647]], "relaxed_in": "r²SCAN+rVV10", "starting_structure": "a calculated one from the Alexandria database"}, "ground_state": {"method": "r²SCAN+rVV10", "program": "our DFT code", "energy_above_hull_meV_per_atom": 115, "magnetic_order": "ferromagnetic", "kind_of_order_is_decided_in_this_method": false}, "notes_on_the_results": {"notes": ["Part of Ce 5d lies far down, among the s bands, which pull its lower mark down to −12.2 eV, and can pull its centre too, which comes out at −4.00 eV, so neither is given as a value.", "Part of Ge 4p lies far down, among the s bands, which pull its lower mark down to −11.9 eV, and can pull its centre too, which comes out at −4.32 eV, so neither is given as a value.", "Energies are from the Fermi level, and states are counted down to −12 eV, or −17 for K 3p, Ce 5d, Ge 4s, Ge 4p and S 3p. A shell may have gaps between its marks, so its centre is a mean and needn't be a level. Weight in a distant band can pull a mark far out, and the centre too.", "Within 1.5 eV of the Fermi level the density of states, per eV and atom and averaged over about 0.1 eV, is highest (4.56) at +0.90 eV. It stays above half of that from +0.68 to +1.18 eV. Unaveraged, it is under 0.002, as in a gap or a very light band, from about +0.07 to +0.38 eV.", "The remaining notes are on the crystal's structure and ground state.", "The magnetic order is undecided, since the lowest states are too close to rank with confidence.", "The ground state's Fermi level lies less than 0.1 eV below a gap of about 0.4 eV, with 2 holes between them for every 15 atoms."]}, "run_times": {"this_property": ["Our DFT code, r²SCAN+rVV10 single point with density of states (15 atoms, 6×6×6 k-mesh, 10×10×10 k-mesh for the density of states, spin-polarised): 3.5 min on 16 vCPUs (Intel Xeon)."]}}